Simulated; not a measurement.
{"formula": "C14H14CdN6O3S2", "space_group": "C2/c", "property": "effective masses", "method": {"name": "r²SCAN+rVV10 without spin–orbit coupling or phonons, as the bare bands' conductivity masses, averaged over each edge's carriers at 300 K", "program": "The DFT code and BoltzTraP2 26.3.1"}, "notes": ["The layers lie in the bc plane.", "A carrier's mass is the harmonic mean over directions.", "The distance to the next band is the least at one k-point, among the states within 0.1 eV of the edge.", "A density-of-states mass gives the effective density of states at 300 K, and can lie under the conductivity mass where a band isn't parabolic.", "Values are capped at 50 mₑ. A heavier mass is only rough, and the interpolation's noise can make it far too light.", "Coordinates of k are in the reciprocal axes of the conventional cell.", "The remaining notes are on the crystal's structure and ground state.", "The gap in r²SCAN+rVV10 is typically 20 to 30% too narrow, by our tests."], "caution": "Some of these results are doubtful; see the notes after them.", "structure": {"cell": {"a": 23.991, "b": 9.787, "c": 7.382, "beta": 94.31}, "sites": [["Cd", "4c", 0.25, 0.25, 0], ["C", "8f", 0.0548, 0.1322, 0.3857], ["C", "8f", 0.0738, 0.3736, 0.3104], ["C", "8f", 0.0898, 0.2371, 0.3022], ["C", "8f", 0.1064, 0.4725, 0.236], ["C", "8f", 0.1382, 0.2061, 0.2181], ["C", "8f", 0.154, 0.4327, 0.1554], ["C", "8f", 0.2156, 0.0742, 0.6163], ["O", "4e", 0, 0.6496, 0.25], ["O", "8f", 0.0142, 0.1692, 0.4693], ["N", "8f", 0.0673, 0, 0.3702], ["N", "8f", 0.1696, 0.3015, 0.1461], ["N", "8f", 0.2398, 0.0204, 0.0642], ["H", "8f", 0.0062, 0.2901, 0.6488], ["H", "8f", 0.0363, 0.4018, 0.3745], ["H", "8f", 0.0409, 0.0679, 0.9252], ["H", "8f", 0.094, 0.4213, 0.74], ["H", "8f", 0.0985, 0.0351, 0.7982], ["H", "8f", 0.1534, 0.1023, 0.2086], ["H", "8f", 0.181, 0.4939, 0.5956], ["S", "8f", 0.1809, 0.204, 0.6897]], "relaxed_in": "r²SCAN+rVV10", "starting_structure": "a measured one from the Crystallography Open Database"}, "values": {"electron_mass_mₑ": 7.8, "electron_masses_by_direction_mₑ": {"normal to the ab plane": 5.6, "along b": 6.6, "along a": 19}, "electron_mass_within_layers_mₑ": 6.1, "electron_density_of_states_mass_mₑ": 7.0, "effective_density_of_conduction_states_at_300_K_per_cm3": 4.6e+20, "conduction_bottom_at": "near k = (0.57, 0, −0.39)", "distance_to_the_next_conduction_band_eV": 0.0, "hole_mass_mₑ": 17, "hole_masses_by_direction_mₑ": {"along c": 7.2, "along b": 31, "normal to the bc plane": "over 50"}, "hole_mass_within_layers_mₑ": 12, "hole_density_of_states_mass_mₑ": 13, "effective_density_of_valence_states_at_300_K_per_cm3": 1.2e+21, "valence_top_at": "near k = (0.57, 0, −0.39)", "distance_to_the_next_valence_band_eV": 0.0}, "ground_state": {"method": "r²SCAN+rVV10", "program": "dft", "energy_above_hull_meV_per_atom": 192, "magnetic_order": "none"}, "notes_on_the_results": {"notes": ["Holes, whose edge lies at a point near k = (0.57, 0, −0.39): 7.18 mₑ along c, 31.0 along b and 110 normal to the bc plane, with a harmonic mean of 16.6. Within the layers the mass runs from 7.18 mₑ along c to 31.0 along b, with a harmonic mean of 11.7. Their density-of-states mass, with all bands and valleys, is 13.3 mₑ. At the edge's own wavevector, the next band lies 0.04 eV lower. Among the states within 0.1 eV of the edge, that vertical distance falls to zero.", "The remaining notes are on the crystal's structure and ground state.", "Its volume ends 5% smaller than in the measured structure from which it began. The calculation leaves out thermal and zero-point expansion."], "on_the_method": {"known_error": "We have no test on bands as narrow as its electrons' and holes', whose masses depend strongly on the functional, and whose real carriers often hop as small polarons."}}, "run_times": {"this_property": ["r²SCAN+rVV10 single point with band energies, 6 runs (80 atoms, 15 k-points): from 11 s (bands at 2 k-points) to 2.3 min (bands at 320 k-points) on 16 vCPUs (AMD EPYC), summing to 6.5 min.", "BoltzTraP2, band interpolation and Boltzmann transport (80 atoms, 12 bands, 265 irreducible k-points): 5 s on 4 vCPUs (AMD EPYC).", "Together these used 1.7 vCPU-hours."]}}